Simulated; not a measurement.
{"formula": "Ca2IrZn7", "space_group": "P-4m2", "property": "plasma frequency and Fermi velocity", "method": {"name": "r²SCAN", "program": "The DFT code and BoltzTraP2 26.3.1", "known_error": "In our tests on 28 metals, its plasma frequencies missed the measured ones by 13% in the median and were mostly too high, most of all in the magnets Fe and FeSn, at 1.7 and 2.6 times the measured."}, "notes": ["BoltzTraP2 interpolated the bands from 1836 irreducible k-points. The sums over the Fermi surface are at 300 K, without spin–orbit coupling. The plasma frequency is Drude's, unscreened. All electrons are taken to have one mean free path λ, which isn't calculated. Correlations that make electrons heavier are left out."], "structure": {"cell": {"a": 4.019, "c": 11.141}, "sites": [["Ca", "2g", 0, 0.5, 0.247], ["Ir", "1a", 0, 0, 0], ["Zn", "1b", 0.5, 0.5, 0], ["Zn", "1c", 0.5, 0.5, 0.5], ["Zn", "1d", 0, 0, 0.5], ["Zn", "2g", 0, 0.5, 0.64], ["Zn", "2g", 0, 0.5, 0.8639]], "relaxed_in": "r²SCAN", "starting_structure": "a calculated one from the Alexandria database"}, "values": {"plasma_frequency_eV": 5.15, "rms_fermi_velocity_1e5_m_per_s": 7.25, "resistivity_times_mean_free_path_1e-16_ohm_m2": 14.3, "lowest_plasma_frequency_eV": 2.37, "highest_plasma_frequency_eV": 6.09, "resistivity_times_mean_free_path_along_best_axis_1e-16_ohm_m2": 10.5, "resistivity_times_mean_free_path_along_worst_axis_1e-16_ohm_m2": 51.5}, "ground_state": {"method": "r²SCAN", "program": "dft", "energy_above_hull_meV_per_atom": 65, "magnetic_order": "none"}, "notes_on_the_results": {"notes": ["The plasma frequency is 6.09 eV in the ab plane and 2.37 along c, with a root mean square of 5.15. On their own k-mesh, these sums have 0.35 states per eV and atom at the Fermi level.", "The resistivity times λ is 10.5 × 10⁻¹⁶ Ω m² in the ab plane and 51.5 along c, with a harmonic mean of 14.3."]}, "run_times": {"this_property": ["r²SCAN single point with band energies (10 atoms, 256 k-points, bands at 50 k-points): 25 s on 4 vCPUs (AMD EPYC).", "r²SCAN single point with band energies, 8 runs (10 atoms, 256 k-points): from 13 s (bands at 126 k-points) to 50 s (bands at 1,836 k-points) on 16 vCPUs (AMD EPYC), summing to 3.8 min.", "BoltzTraP2, band interpolation and Boltzmann transport, 5 runs (10 atoms, 9 bands): from 6 s (50 irreducible k-points) to 28 s (1,836 irreducible k-points) on 4 vCPUs (AMD EPYC), summing to 61 s.", "Together these used 66 vCPU-minutes."]}}